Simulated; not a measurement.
{"material": "amorphous SiO₂/largely crystalline HfO₂ with an oxide layer of 75% Rb and 25% Y", "family": "dipole layers between amorphous silica and largely crystalline hafnia", "design": {"dopant": "Rb", "codopant": "Y", "share": 25}, "added_cations_1e14_per_cm2": {"Rb": 5.44, "Y": 1.81}, "method": "Learned potentials made this structure. NEP89 quenched the two films, and PET-MAD relaxed them, and then, with every mass set to 25 u, melted the middle of the stack at 5000 K, held it at 3200 K for 4.5 ps, cooled it to 1400 K in 9 ps and then to 100 K, and relaxed it. r²SCAN at 500 eV (PAW, Γ point, dipole correction) then relaxed it for up to 12 steps, towards 0.12 eV/Å. Atoms tagged 0 stayed where the potentials put them, and those tagged 2 moved as one body. The undoped stacks' and crystalline oxides' values were calculated beforehand in the DFT code, with the same PAW files. A threshold shift is the vacuum step of a blank, which is the same stack with a layer of HfO₂, less this stack's.", "check_against_measurements": "This method missed its check: for six elements, differences between mean shifts were 0.32 V off, where 0.25 was allowed and predicting no change gives 0.44. That supports a large change's direction, and not its size. The other quantities are unchecked. No measured shift was compared for Rb. Measured with Y alone, in other stacks: −0.14 V for 0.1 nm of its oxide, and −0.22 V for 0.7 nm (Zheng et al., IEEE Transactions on Electron Devices, 2022).", "limits": "There is no silicon channel, gate metal or fixed charge, and the layer was put at the interface by hand. The potentials have no explicit long-range electrostatics. PET-MAD's energies favour large dipoles more than r²SCAN's do, so it probably exaggerates differences between layers. The slab's free faces can set its gap. The melt's height is fixed by an assumed volume for each oxide, which the added thickness mostly repeats.", "note": "This is one small glass. Its step scatters from glass to glass by 0.6 to 1.2 V, depending on the layer, so only the mean of many is a prediction. A state's shares are as the DFT code divides it among the atoms, and another division would give other shares.", "zero_of_the_shifts": "The blank only adds HfO₂ to HfO₂, which should shift nothing, yet its vacuum step lies 0.26 ± 0.05 V from that of the stack with no layer, for an unknown cause. So the zero of these shifts is unsure by about that much, and those from the blank were mostly more negative than the measured ones.", "threshold_shift_of_all_cells_V": {"mean": -1.668, "standard_error": 0.107, "cells": 122, "mean_from_the_stack_with_no_layer": -1.406}, "r2SCAN": {"vacuum_step_hafnia_less_silica_eV": 0.809, "slab_gap_eV": 3.271, "highest_filled_state_shares": {"O": 0.94, "Si": 0.0, "Hf": 0.04, "Y": 0.01, "Rb": 0.01}, "lowest_empty_state_shares": {"O": 0.66, "Si": 0.3, "Hf": 0.0, "Y": 0.01, "Rb": 0.03}, "threshold_shift_V": -2.664, "largest_force_left_eV_per_angstrom": 0.072, "dopants": {"Rb": {"effective_coordination_number": 5.08, "oxygen_bond_angstrom": 2.88, "share_of_its_oxygens_on_Si": 0.61, "share_of_its_oxygens_on_Hf": 0.46}, "Y": {"effective_coordination_number": 5.2, "oxygen_bond_angstrom": 2.265, "share_of_its_oxygens_on_Si": 0.67, "share_of_its_oxygens_on_Hf": 0.42}}, "Si_O_Si_bridges": 43, "oxygens_on_one_Si": 10, "O_O_bonds": 0}, "structure_from_the_learned_potentials": {"cell_angstrom": [10.5, 10.5, 29.0], "elements": "O O O O O O O O O O Si O O Si O Si O Si Si Si O O Si O Si Si O O O O O O O O O Si Si Si Si O O O O Si Si Si Si O O O O O O Si O Si Si Si O Si Si O O O Si O O O O O O O Hf O O Hf O O O Hf Hf O Hf O Hf Hf Hf Hf O Hf O O Hf O O O Hf Hf Hf O O O O O O O O O O O O Hf Hf O Hf Hf O O O Hf O O Hf O O O O O Hf O O O O O O Hf O O Hf O O O O Hf Y O O O Rb O O Rb Rb Rb Rb Y Rb O", "tags": "00000010100110011001011100111000000101111111001101010010101110101011111111121122221111221121212211222221111222121122121111112121212212212211222211111111111111", "positions_angstrom": [[5.554, 1.892, 6.109], [6.562, 4.452, 5.601], [10.26, 9.547, 7.547], [0.335, 1.472, 8.665], [4.855, 10.169, 7.474], [3.696, 0.195, 5.133], [8.544, 1.987, 11.339], [0.95, 10.071, 5.22], [1.436, 9.248, 12.672], [6.982, 8.707, 7.575], [5.445, 3.518, 6.403], [1.782, 3.874, 14.314], [4.344, 0.628, 11.571], [2.313, 3.588, 6.037], [0.058, 5.784, 7.812], [3.598, 7.059, 9.548], [3.977, 5.48, 9.935], [0.138, 5.9, 6.198], [1.889, 1.726, 8.269], [2.039, 5.354, 13.903], [4.656, 7.613, 8.379], [1.95, 6.932, 9.147], [3.076, 7.072, 16.326], [7.801, 3.569, 9.494], [2.177, 0.62, 5.593], [10.296, 10.442, 8.875], [6.582, 3.597, 12.047], [1.743, 1.193, 11.777], [6.171, 1.746, 10.176], [8.821, 9.131, 5.516], [3.919, 3.954, 5.945], [5.776, 3.847, 7.993], [0.394, 7.495, 5.848], [2.238, 0.575, 7.201], [6.264, 9.827, 5.333], [5.774, 0.326, 10.822], [7.304, 8.705, 5.961], [3.127, 1.6, 11.046], [0.74, 5.806, 9.257], [8.571, 5.17, 12.211], [8.847, 10.482, 9.65], [7.134, 5.869, 10.044], [3.471, 7.908, 10.882], [2.961, 4.632, 10.905], [7.601, 5.665, 6.043], [6.919, 4.729, 8.797], [8.549, 0.382, 11.216], [3.059, 6.06, 15.029], [7.612, 5.646, 7.666], [6.571, 5.488, 14.036], [9.173, 5.46, 5.597], [9.784, 10.485, 12.179], [2.057, 3.175, 7.584], [10.387, 9.056, 6.004], [0.772, 9.82, 10.1], [5.102, 0.3, 5.989], [7.51, 4.407, 13.25], [5.566, 8.991, 8.339], [1.521, 4.591, 10.077], [0.842, 10.339, 11.688], [7.264, 2.803, 10.809], [7.103, 7.134, 5.506], [8.116, 3.387, 14.294], [1.957, 2.213, 5.171], [8.459, 6.303, 11.024], [1.336, 4.87, 5.687], [5.672, 9.567, 9.833], [8.355, 7.753, 11.6], [3.47, 3.16, 11.327], [10.082, 6.283, 10.31], [2.937, 1.493, 9.458], [7.059, 10.416, 11.776], [4.712, 2.985, 18.258], [2.819, 5.47, 12.314], [8.389, 6.927, 20.104], [1.354, 7.219, 22.335], [3.018, 1.593, 18.113], [10.199, 4.134, 18.256], [8.354, 5.854, 23.81], [10.104, 4.554, 23.439], [4.856, 1.97, 22.338], [4.856, 5.851, 23.807], [10.149, 5.591, 19.761], [4.911, 9.717, 20.001], [8.46, 3.021, 18.694], [8.369, 8.097, 18.196], [6.602, 9.803, 23.437], [6.607, 4.558, 23.438], [1.363, 4.412, 20.151], [6.609, 0.365, 19.67], [6.602, 8.331, 22.045], [4.994, 4.467, 19.641], [1.353, 1.969, 22.339], [1.418, 6.958, 20.127], [1.353, 8.659, 23.86], [8.352, 0.601, 23.814], [4.936, 8.303, 18.512], [10.036, 0.216, 19.669], [10.102, 9.805, 23.438], [3.105, 3.08, 22.053], [10.104, 3.081, 22.051], [8.351, 8.66, 23.857], [4.857, 3.411, 23.864], [3.144, 9.293, 18.242], [1.293, 9.687, 19.864], [4.667, 6.995, 20.145], [6.686, 1.894, 18.243], [4.85, 0.601, 23.809], [10.104, 8.33, 22.048], [3.104, 8.332, 22.047], [2.871, 6.628, 17.949], [8.353, 7.219, 22.332], [3.104, 5.539, 19.711], [7.394, 4.581, 17.939], [4.853, 7.219, 22.333], [3.105, 4.554, 23.44], [1.378, 1.676, 20.233], [1.355, 5.85, 23.808], [10.084, 9.386, 17.955], [6.762, 5.526, 19.739], [8.317, 9.673, 19.8], [8.365, 1.667, 20.231], [1.269, 8.216, 18.384], [6.478, 6.923, 18.342], [8.355, 3.412, 23.864], [10.154, 6.875, 18.211], [10.101, 5.802, 21.852], [6.538, 9.496, 18.034], [8.354, 1.968, 22.339], [4.801, 1.713, 20.133], [1.353, 3.408, 23.867], [3.096, 0.553, 21.853], [8.054, 7.396, 16.376], [3.104, 5.804, 21.853], [10.1, 0.552, 21.854], [3.132, 0.279, 19.718], [4.853, 8.659, 23.861], [6.601, 0.553, 21.853], [1.336, 2.954, 18.722], [1.806, 8.078, 16.281], [1.351, 0.6, 23.812], [6.606, 5.803, 21.85], [6.607, 3.081, 22.05], [3.102, 9.806, 23.438], [6.387, 5.816, 16.274], [0.879, 6.422, 13.554], [10.086, 1.665, 18.207], [4.645, 7.536, 16.428], [1.897, 0.27, 15.742], [5.197, 3.862, 16.601], [2.931, 4.074, 18.247], [5.684, 7.653, 12.55], [7.616, 1.131, 15.665], [9.386, 8.238, 14.167], [4.488, 3.227, 14.109], [1.436, 7.392, 11.713], [9.943, 5.055, 15.693], [8.438, 4.343, 20.208]]}, "structure_after_r2SCAN": {"cell_angstrom": [10.5, 10.5, 29.0], "elements": "O O O O O O O O O O Si O O Si O Si O Si Si Si O O Si O Si Si O O O O O O O O O Si Si Si Si O O O O Si Si Si Si O O O O O O Si O Si Si Si O Si Si O O O Si O O O O O O O Hf O O Hf O O O Hf Hf O Hf O Hf Hf Hf Hf O Hf O O Hf O O O Hf Hf Hf O O O O O O O O O O O O Hf Hf O Hf Hf O O O Hf O O Hf O O O O O Hf O O O O O O Hf O O Hf O O O O Hf Y O O O Rb O O Rb Rb Rb Rb Y Rb O", "tags": "00000010100110011001011100111000000101111111001101010010101110101011111111121122221111221121212211222221111222121122121111112121212212212211222211111111111111", "positions_angstrom": [[5.554, 1.892, 6.109], [6.562, 4.452, 5.601], [10.26, 9.547, 7.547], [0.335, 1.472, 8.665], [4.855, 10.169, 7.474], [3.696, 0.195, 5.133], [8.614, 1.976, 11.23], [0.95, 10.071, 5.22], [1.509, 9.276, 12.627], [6.982, 8.707, 7.575], [5.445, 3.518, 6.403], [1.667, 3.745, 13.968], [4.421, 0.672, 11.525], [2.313, 3.588, 6.037], [0.058, 5.784, 7.812], [3.61, 7.046, 9.532], [3.974, 5.453, 9.789], [0.138, 5.9, 6.198], [1.889, 1.726, 8.269], [1.977, 5.234, 13.648], [4.656, 7.613, 8.379], [1.935, 6.928, 9.184], [3.09, 6.978, 15.93], [7.874, 3.552, 9.362], [2.177, 0.62, 5.593], [10.296, 10.442, 8.875], [6.55, 3.509, 11.809], [1.799, 1.213, 11.737], [6.288, 1.639, 9.988], [8.821, 9.131, 5.516], [3.919, 3.954, 5.945], [5.776, 3.847, 7.993], [0.394, 7.495, 5.848], [2.238, 0.575, 7.201], [6.264, 9.827, 5.333], [5.835, 0.316, 10.773], [7.304, 8.705, 5.961], [3.176, 1.594, 10.985], [0.725, 5.789, 9.253], [8.551, 5.098, 12.119], [8.854, 10.431, 9.638], [7.113, 5.842, 10.034], [3.516, 7.883, 10.869], [2.957, 4.601, 10.745], [7.601, 5.665, 6.043], [6.919, 4.729, 8.797], [8.59, 0.368, 11.199], [3.048, 5.872, 14.729], [7.612, 5.646, 7.666], [6.353, 5.43, 13.671], [9.173, 5.46, 5.597], [9.836, 10.504, 12.16], [2.057, 3.175, 7.584], [10.387, 9.056, 6.004], [0.798, 9.828, 10.081], [5.102, 0.3, 5.989], [7.377, 4.358, 13.039], [5.566, 8.991, 8.339], [1.513, 4.521, 9.944], [0.892, 10.364, 11.662], [7.331, 2.738, 10.638], [7.103, 7.134, 5.506], [7.919, 3.376, 14.148], [1.957, 2.213, 5.171], [8.45, 6.294, 11.013], [1.336, 4.87, 5.687], [5.702, 9.521, 9.843], [8.357, 7.744, 11.59], [3.522, 3.157, 11.164], [10.072, 6.265, 10.295], [2.964, 1.424, 9.41], [7.094, 10.45, 11.775], [4.708, 2.831, 17.866], [2.78, 5.443, 12.118], [8.397, 6.762, 19.638], [1.365, 7.057, 21.872], [3.033, 1.458, 17.665], [10.212, 3.991, 17.805], [8.364, 5.692, 23.348], [10.115, 4.392, 22.977], [4.867, 1.808, 21.875], [4.867, 5.689, 23.344], [10.16, 5.436, 19.309], [4.923, 9.57, 19.554], [8.48, 2.868, 18.235], [8.349, 7.939, 17.782], [6.613, 9.641, 22.974], [6.618, 4.396, 22.975], [1.366, 4.258, 19.706], [6.624, 0.21, 19.22], [6.613, 8.168, 21.582], [5.009, 4.327, 19.214], [1.364, 1.806, 21.877], [1.422, 6.801, 19.663], [1.364, 8.497, 23.398], [8.363, 0.439, 23.352], [4.929, 8.167, 18.084], [10.036, 0.072, 19.207], [10.113, 9.643, 22.975], [3.116, 2.918, 21.591], [10.115, 2.918, 21.589], [8.362, 8.498, 23.394], [4.868, 3.249, 23.402], [3.142, 9.17, 17.797], [1.284, 9.531, 19.409], [4.65, 6.857, 19.7], [6.694, 1.751, 17.808], [4.861, 0.439, 23.347], [10.115, 8.168, 21.585], [3.115, 8.17, 21.585], [2.924, 6.532, 17.531], [8.364, 7.056, 21.87], [3.117, 5.398, 19.281], [7.427, 4.444, 17.509], [4.864, 7.057, 21.871], [3.116, 4.392, 22.977], [1.387, 1.515, 19.764], [1.366, 5.688, 23.346], [10.077, 9.241, 17.476], [6.783, 5.357, 19.306], [8.328, 9.507, 19.345], [8.391, 1.501, 19.758], [1.261, 8.076, 17.956], [6.455, 6.771, 17.921], [8.366, 3.249, 23.402], [10.159, 6.732, 17.758], [10.112, 5.64, 21.39], [6.546, 9.349, 17.581], [8.365, 1.806, 21.877], [4.809, 1.557, 19.674], [1.364, 3.246, 23.405], [3.107, 0.391, 21.391], [8.02, 7.237, 15.955], [3.115, 5.641, 21.391], [10.11, 0.39, 21.392], [3.133, 0.133, 19.272], [4.864, 8.497, 23.398], [6.612, 0.391, 21.391], [1.348, 2.825, 18.281], [1.804, 7.959, 15.844], [1.362, 0.438, 23.349], [6.616, 5.641, 21.388], [6.618, 2.919, 21.588], [3.113, 9.644, 22.976], [6.368, 5.638, 15.91], [0.835, 6.342, 13.347], [10.11, 1.514, 17.733], [4.646, 7.476, 15.955], [1.761, 0.214, 15.464], [5.218, 3.689, 16.212], [2.945, 3.952, 17.813], [5.673, 7.789, 12.697], [7.344, 0.988, 15.248], [9.672, 8.339, 14.252], [4.404, 3.119, 13.871], [1.45, 7.424, 11.63], [9.847, 4.97, 15.33], [8.455, 4.172, 19.764]]}, "run_times": ["melt and quench of 2 cells with the learned potential PET-MAD, 64 runs (158 atoms): 3,027 to 5,849 s each on 4 vCPUs (AMD EPYC).", "r²SCAN relaxation, 123 runs (158 atoms): 144 to 1,060 s each on 16 vCPUs (AMD EPYC, Intel Xeon).", "HSE06 single point, 4 runs (158 atoms): 428 to 952 s each on 16 vCPUs (AMD EPYC, Intel Xeon)."]}